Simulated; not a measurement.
{"formula": "Na2PuCl5", "space_group": "Cmcm", "property": "magnetic ground state among collinear orders", "method": {"name": "r²SCAN+U (U = 1 eV on Pu)", "program": "dft", "known_error": "Our tests don't give its error for the magnetic order of a compound of Np or Pu, and it can choose the wrong order, or give one to a crystal that really has none."}, "notes": ["The moments are spins alone, and a site's is that within a sphere whose radius is about 0.4 of its atom's shortest bond.", "The values with spin–orbit coupling rest on a further run, with no atom moved and the spins started along c. All the others leave it out. A small change in an actinide's spin doesn't show that the coupling matters little.", "The moments on plutonium are the spins alone, without the orbital moment, which opposes the spin and is usually as large or larger. The real moments on plutonium, and their order, may be quite different, or they may vanish. With five 5f electrons plutonium's real moment is about 1 μB at most, and with six it is zero, so a larger spin here doesn't mean a larger real moment."], "caution": "Some of these results are doubtful; see the notes after them.", "values": {"magnetic_order": "ferromagnetic", "kind_of_order_is_decided_in_this_method": false, "net_moment_μB_per_formula_unit": 5.0, "magnetisation_T": 0.23, "site_moments_μB": {"Pu": 4.69}, "with_spin_orbit": {"sizes_of_spin_moments_μB": {"Pu": 4.53}, "net_spin_moment_μB_per_formula_unit": 4.85}, "without_it_on_the_same_k_points": {"sizes_of_spin_moments_μB": {"Pu": 4.69}, "net_spin_moment_μB_per_formula_unit": 5.0}, "list_of_orders": [{"order": "parallel spins", "energy_meV_per_magnetic_atom": 0}, {"order": "spins opposed in none of the Pu–Pu pairs at 5.40 Å, none at 7.29 Å and half at 7.55 Å", "energy_meV_per_magnetic_atom": 0.0}, {"order": "spins opposed in none of the Pu–Pu pairs at 5.40 Å, all at 7.29 Å and half at 7.55 Å", "energy_meV_per_magnetic_atom": 0.0}, {"order": "spins opposed in none of the Pu–Pu pairs at 5.40 Å, none at 7.29 Å and all at 7.55 Å", "energy_meV_per_magnetic_atom": 0.0}, {"order": "spins opposed in all of the Pu–Pu pairs at 5.40 Å, half at 7.29 Å and half at 7.55 Å", "energy_meV_per_magnetic_atom": 0.9}]}, "structure": {"cell": {"a": 5.404, "b": 13.54, "c": 13.726}, "sites": [["Na", "8f", 0, 0.1465, 0.0548], ["Pu", "4c", 0, 0.8091, 0.25], ["Cl", "4c", 0, 0.255, 0.25], ["Cl", "8f", 0, 0.0459, 0.6195], ["Cl", "8f", 0, 0.3086, 0.5852]], "relaxed_in": "r²SCAN+U (U = 1 eV on Pu)", "starting_structure": "a calculated one from the Alexandria database"}, "ground_state": {"method": "r²SCAN+U", "program": "dft", "energy_above_hull_meV_per_atom": 50}, "notes_on_the_results": {"notes": ["By their coarse meshes of k-points, the list's energies can be several meV off.", "The lowest orders that were compared lie within 1 meV per magnetic atom of each other, so in this method the crystal would order only below about 10 K, if at all, unless other pairs of spins couple more strongly.", "The magnetic order is undecided, since the lowest states are too close to rank with confidence. One of them has opposed spins and no net moment, and the values are for another. The pairs that Cl bridges at over 140° are Pu–Cl–Pu at 5.40 Å (150°).", "This is the lowest state found from seven collinear starts. The list's distances and energies, per Pu, are from rougher runs with fewer k-points, on the structure relaxed from parallel spins. In the rougher runs, an opposed order at +0.9 meV per Pu has a gap in r²SCAN+U that is 0.11 eV wider than parallel spins'. The list leaves out further states, from 0.0 up.", "The electrons with a U may settle in several states, and this is the lowest that a search found in this cell."]}}